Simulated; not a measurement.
{"formula": "Mg2InSbN4", "space_group": "Pmn2_1", "property": "elastic stiffness", "method": {"name": "r²SCAN, from the stresses under strains of about 1% with the atoms relaxed, at 0 K", "program": "dft", "known_error": "In our tests of r²SCAN on semiconductors and insulators without moments, the bulk modulus was typically 6% from the measured one (167 crystals), and the shear modulus 4%, mostly too high (57)."}, "notes": ["The constants are the independent ones, in Voigt's notation, with x along a and y in the plane of a and b.", "The first three moduli are a polycrystal's, as Hill's means of Reuss's and Voigt's bounds, and they give the sound speeds and the Debye temperature. The hydrostatic bulk modulus is a single crystal's, in the limit of zero pressure. The minimum conductivity is Cahill's estimate of what vibrations alone would carry in the same solid fully disordered, at high temperature, and isn't the crystal's.", "An elastically stable crystal can still have unstable vibrations.", "The values leave out spin–orbit coupling.", "The remaining notes are on the crystal's structure and ground state.", "The gap in r²SCAN is typically 20 to 30% too narrow, by our tests."], "values": {"bulk_modulus_GPa": 131, "shear_modulus_GPa": 64.5, "young_modulus_GPa": 166, "poisson_ratio": 0.29, "elastically_stable": true, "elastic_constants_GPa": {"C11": 246, "C12": 92.9, "C13": 78.9, "C22": 217, "C23": 79.1, "C33": 219, "C44": 59.8, "C55": 59.3, "C66": 61.2}, "density_g_per_cm3": 5.09, "hydrostatic_bulk_modulus_GPa": 131, "bulk_modulus_bounds_GPa": [131, 132], "shear_modulus_bounds_GPa": [64.1, 64.8], "universal_anisotropy_index": 0.06, "bulk_over_shear_modulus": 2.04, "young_moduli_along_x_y_z_GPa": [195, 169, 181], "linear_compressibilities_along_x_y_z_per_TPa": [2.16, 2.65, 2.83], "longitudinal_sound_speed_km_per_s": 6.53, "transverse_sound_speed_km_per_s": 3.56, "mean_sound_speed_km_per_s": 3.97, "debye_temperature_K": 491, "minimum_lattice_thermal_conductivity_W_per_m_K": 1.3}, "structure": {"cell": {"a": 6.831, "b": 5.943, "c": 5.486}, "sites": [["Mg", "4b", 0.2492, 0.167, 0], ["In", "2a", 0, 0.335, 0.4988], ["Sb", "2a", 0, 0.6702, 0.9952], ["N", "2a", 0, 0.349, 0.1021], ["N", "2a", 0, 0.6778, 0.6319], ["N", "4b", 0.2355, 0.8337, 0.1176]], "relaxed_in": "r²SCAN", "starting_structure": "a calculated one from the Alexandria database"}, "ground_state": {"method": "r²SCAN", "program": "dft", "energy_above_hull_meV_per_atom": 7, "magnetic_order": "none"}, "run_times": {"this_property": ["r²SCAN relaxation in a fixed cell for the elastic constants, 6 runs (16 atoms, 96 k-points): from 43 s (4 steps) to 64 s (5 steps) on 16 vCPUs, summing to 5.5 min."]}}